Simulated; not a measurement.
{"material": "amorphous Hf₄₈Si₂₅Zr₁₇Al₁₀ oxide", "nominal_atomic_percent": {"Al": 3.39, "Hf": 16.27, "O": 66.1, "Si": 8.47, "Zr": 5.76}, "how_its_cells_were_made": "The learned potential PET-MAD-S 1.6 cooled 6 melts of about 100 atoms (starting temperature 4200 to 4500 K) at 92 to 99 K/ps, with its pressure corrected to DFT's, to 45% of their starting temperature, and then to 300 K in a few ps. VASP, in r²SCAN+rVV10 without spin, then relaxed each glass's atoms and volume at 0 K. Springs kept the hot anions from pairing. So fast a quench leaves more disorder than a real glass has, and the composition may really crystallise or unmix.", "cells": 6, "density": {"method": "The volume that VASP's r²SCAN+rVV10 gave after the learned potential's quench.", "known_error": "It was 4% from the measured density (root mean square) in 45 oxide glasses and dense films.", "g_per_cm3": 6.25}, "thermal_conductivity": {"method": "Calculated by the harmonic theory of Allen and Feldman, in r²SCAN+rVV10 without spin, by our plane-wave PAW DFT code. That relaxed each cell's atoms again at its volume, to 0.003 eV/Å, and found its force constants by perturbation theory, at 500 eV and Γ. They were interpolated to 4×4×4 wavevectors, with the long-ranged forces of the Born charges. A mode's diffusivity sums its couplings to the others by the heat flux, and we gave that sum's delta function a Gaussian's standard deviation of 1.2 to 1.3 meV, which is four spacings of the lower half of the modes. The modes have Bose–Einstein statistics, and the structure is frozen at every temperature. Anharmonicity, the long free paths of sound waves, any electrons' heat and a film's interfaces are left out.", "known_error": "It usually reads low, and it failed its check on films. For about 55 bulk oxide glasses at room temperature, it gave a median 0.8 of the measured value, and 0.65 to 1.1 for eight in ten. About a quarter of those were measured as diffusivities, which we multiplied by our own heat capacities. For 19 oxide and nitride films the median was 0.8 too, but that range was 0.5 to 1.6, and it predicted the changes between one laboratory's films no better than assuming none. In–Zn and In–Ga–Zn oxides read 0.45 to 0.75, and no oxide of Hf or Zr could be checked. Other temperatures are nearly unchecked, and the cold values can be much lower still, as Si₃N₄'s was at 100 K.", "numerical_tests": "In tests on three to fourteen oxide cells each, other k-points, a higher cutoff or HSE06 moved the value at 300 K by under 2%. Twice the atoms moved Al₂O₃'s by 2%, and SiO₂'s by −1 ± 8%. VASP's force constants, with our own sum, agreed within 3% in two cells.", "cautions": ["Some of these results are doubtful; see the notes after them."], "at_300_k_w_per_m_k": 0.724, "its_standard_error_over_the_cells": 0.01, "by_cell_at_300_k_w_per_m_k": {"1": 0.77, "2": 0.682, "3": 0.711, "4": 0.727, "5": 0.749, "6": 0.704}, "thermal_diffusivity_at_300_k_mm2_per_s": 0.317, "by_temperature_w_per_m_k": {"100 K": 0.358, "150 K": 0.493, "200 K": 0.594, "250 K": 0.669, "300 K": 0.724, "400 K": 0.795, "500 K": 0.837, "600 K": 0.862}, "notes_on_the_results": {"cautions": ["In cell 1, some interpolated modes away from Γ are imaginary, and are left out."]}}, "minimum_thermal_conductivity": {"method": "Cahill and Pohl's formula, for comparison, with the speeds of sound from Voigt's averages of VASP's r²SCAN+rVV10 elastic constants. For those a learned potential proposed how the ions follow a strain.", "known_error": "For about 75 oxides and nitrides, the value at 300 K was a median 1.0 times the measured one, and 0.7 to 1.6 for eight in ten. Such cells' Young's moduli average about a fifth under the measured ones, so the speeds are probably a tenth low.", "longitudinal_and_transverse_speeds_km_per_s": [4.91, 2.69], "at_300_k_w_per_m_k": 0.94, "at_high_temperature_w_per_m_k": 1.0}, "thermodynamics": {"method": "Our harmonic sums over the same r²SCAN+rVV10 modes of our DFT code, at constant volume.", "known_error": "They weren't checked against measurements. They leave out anharmonicity, expansion, the glass transition and the configurational entropy.", "heat_capacity_j_per_g_k": {"100 K": 0.145, "150 K": 0.22, "200 K": 0.281, "250 K": 0.328, "300 K": 0.365, "400 K": 0.414, "500 K": 0.445, "600 K": 0.464}, "vibrational_entropy_at_300_k_j_per_k_and_mole_of_atoms": 18.1, "zero_point_energy_mev_per_atom": 78.9}, "vibrations": {"method": "Our sums over the same harmonic r²SCAN+rVV10 modes and Allen–Feldman diffusivities of our DFT code, with the cells pooled. A participation ratio is 1 where all atoms share a mode's energy equally.", "known_error": "They weren't checked against measurements. In four cells of various glasses, VASP's wavenumbers agreed within about 5 cm⁻¹ (root mean square). So small a cell describes the lowest band poorly, and overstates a localised mode's participation ratio.", "columns": ["per cent of the modes", "their mean diffusivity in mm²/s", "per cent of the conductivity at 300 K", "their mean participation ratio at Γ", "per cent of the infrared intensity at Γ, by the Born charges of every cell"], "by_wavenumber_per_cm": {"0 to 100": [8.3, 0.587, 21.5, 0.21, 0.5], "100 to 200": [16.2, 0.355, 24.6, 0.31, 3.5], "200 to 300": [15.0, 0.283, 16.9, 0.39, 8.9], "300 to 400": [13.3, 0.262, 12.4, 0.36, 15.3], "400 to 500": [12.8, 0.264, 10.5, 0.33, 18.3], "500 to 600": [10.8, 0.249, 7.0, 0.29, 14.3], "600 to 700": [6.7, 0.275, 3.9, 0.24, 9.0], "700 to 800": [5.1, 0.191, 1.7, 0.17, 6.2], "800 to 900": [4.1, 0.123, 0.6, 0.1, 6.6], "900 to 1000": [4.1, 0.116, 0.5, 0.09, 8.0], "1000 to 1100": [3.0, 0.171, 0.4, 0.07, 7.8], "1100 to 1200": [0.5, 0.097, 0.0, 0.04, 1.1], "1200 to 1300": [0.1, 0.047, 0.0, 0.02, 0.4]}}, "dielectric_response": {"method": "Perturbation theory in r²SCAN+rVV10 by our DFT code, on a shifted 2×2×2 mesh, with the ions' part from the harmonic modes at Γ. One soft mode can dominate that part in a cell, so these are medians over every cell.", "known_error": "These weren't themselves checked against measurements. In 356 oxide cells both constants were a median 2% above those of a method in VASP, whose static constant erred by about 25% against measured oxides. That one was 1.6 to 1.8 times too high for five of nine films with much La or Zr, and only 0.4 to 0.6 of the four highest measured constants, those of Nb₂O₅, SrTa₂O₆, LaLuO₃ and a bismuth borate.", "electronic_dielectric_constant": 3.63, "static_dielectric_constant": 12.9, "mean_born_charges_e": {"Al": 3.02, "Hf": 4.76, "O": -2.21, "Si": 3.52, "Zr": 4.88}}, "run_times": ["r²SCAN+rVV10 relaxation, perturbation theory with a field and Allen–Feldman sums in our DFT code, 6 runs (100 to 101 atoms): 632 to 758 s each on 16 vCPUs (AMD EPYC)."]}